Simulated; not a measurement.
{"property": "formation energy and charge levels of a defect in a 2D semiconductor or insulator", "host": "monolayer WS₂ (2H)", "formula": "WS2", "defect": "an adatom of Co", "symbol": "Co_ad", "series": ["Adatoms on monolayer WS₂, with what is put in changing", "Monolayers with Co as an adatom, with the host changing"], "method": "Plane-wave PAW DFT in our DFT code, on a free-standing monolayer that repeats only in its plane, with no symmetry and no vibrations. r²SCAN+rVV10 made 100 rough relaxations in a cell of 48 sites at one k-point, from different sites, remade bonds, random moves and net spins, and from the lowest neutral shapes among 120 relaxations in the learned potential PET-MAD and in another. r²SCAN+rVV10 relaxed the lowest few at each charge in the main cell of 108 sites at Γ, and HSE06, which has no dispersion here, relaxed the lowest few of those, and each charge's shape at the next. r²SCAN+rVV10 also tried HSE06's lowest. rev-vdW-DF2 relaxed only r²SCAN+rVV10's lowest, or failing that HSE06's. Each of these three functionals has its own lattice, which is held. Forces were brought under 0.025 eV/Å. The charges from −2 to +2 were tried. The screened hybrid is a single point on HSE06's structure. It is r²SCAN with a share of exact exchange that follows the sheet's calculated screening, from 7% at short range to 100% at long range. Spin–orbit coupling is only in the values that name it, which are single points with any moment along the normal. Each listed charge's lowest state in the main cell was tested by our DFT code's search for lower electronic states. A charged cell is corrected to a lone defect by our own form of the dielectric-slab correction (after Komsa and others, Phys. Rev. X 4, 031044), with r²SCAN+rVV10's static polarisabilities and the far atoms' potentials.", "lab_check_and_known_error": "This kind missed its lab check for levels, sites and ionisation energies, and passed it for the type of doping. The levels were measured by tunnelling in Mo and W dichalcogenides on substrates, while these sheets are free, and are themselves uncertain by 0.1 to 0.35 eV. With spin–orbit shifts added, HSE06's one-electron levels missed 21 measured depths by 0.30 eV on average (14% of the gap, against a mark of 10%), mostly by being shallower, and ordered 87% of clearly different pairs rightly. Its charge transition levels missed 12 by 0.29 eV (15%), the screened hybrid's by 0.27 (14%), and both ordered only 55% rightly. HSE06 had the measured type of doping in 24 of 26 cases, and the site, shape or spin in 10 of 14, some of them measured on thicker crystals, and two hosts' ionisation energies missed by 3% on average. Before doubtful measurements were set aside those were 25 of 29, 10 of 15 and, for three hosts, 6%. No formation energy was checked against a measurement. In r²SCAN+rVV10, and mostly in Mo and W dichalcogenides, a cell about twice as large moved formation energies and levels by 0.02 eV on average (under 1% of the mean energy or gap), though a shallow carrier's can move by 0.2. In that functional VASP repeated 49 formation energies to 0.02 eV on average (0.7% of their mean size), and 99 levels to under 0.01 eV (0.3% of the gap). In 59 cases from across this kind, a search with three times the starts found an HSE06 state that was over 0.1 eV lower (4% of a typical gap) at 10 of 195 charges, by up to 0.85 eV, though at none in a Mo or W dichalcogenide.", "definitions": "A defect counts as named while its guests stay near their sites and no other atom leaves its own by most of a bond. Other defects of the same atoms, such as swaps, weren't searched in full. Charge transition levels are thermodynamic, between the lowest shapes and spins found at each charge, and include the weakly screened energy of charging a sheet in vacuum. Of the band gaps, only the screened hybrid's and G₀W₀'s have that energy too, so a level just beyond another method's edge (a negative depth) can be inside a free sheet's gap. The screened hybrid's depths can be a few tenths of an eV too large, as its gap is mostly wider than G₀W₀'s and lacks spin–orbit coupling. A substrate or a dielectric would narrow the gap, and make donors and acceptors shallower. A carrier spreads over the cell if its mean weight on the outer half of the atoms is over 60% of that on all. A charge that is only such a carrier isn't counted, and a method that doesn't hold a charge has no value for its levels. A defect that is positive at mid-gap acts as a donor, and one that is negative as an acceptor, while a neutral one may still be a deep trap. There two charges are given where a level lies within 0.1 eV, and a neutral defect's spread carrier counts as given up. The screening length is 2π times the in-plane polarisability. One-electron levels are Kohn–Sham eigenvalues above that method's valence band, aligned by the far atoms with no charge correction. They're among the ten bands on either side of the last filled one, less those that spread over the cell. Without spin or spin–orbit coupling each holds two electrons. HSE06's solid reservoirs have r²SCAN+rVV10's cells, which are scaled to its own minimum unless they hold layers, chains or molecules. In a limit that is rich in one of the host's elements, the monolayer sets the other's, and no further compound is considered. A method in which the monolayer is unstable against its elements has no such limits. Heights count from the bent sheet, and nearest atoms are in Å from the defect's middle, with z along the normal. Moments are Hirshfeld's. A small v is a vacancy.", "notes": ["The functionals differ over magnetic metals, and HSE06 suits them least, so formation energies from metallic Co are less sure, though the levels don't rest on that. In HSE06, r²SCAN+rVV10 and rev-vdW-DF2 that metal has 2.0, 1.7 and 1.6 μB, and a cohesion of 3.2, 4.9 and 5.2 eV an atom.", "Co_ad(0) is counted, in r²SCAN+rVV10 and the runs that start from it, with a net spin of 1 μB and another shape. There: One Co lies 0.97 Å beyond the sheet's outer plane of atoms, in line with a site of W along the normal, with 3 S at 2.09 (×2) and 2.16 Å and 1 W at 2.54 Å.", "Co_ad(0) has another spin within 0.05 eV in HSE06, so its spin is undecided.", "At the charge +2, HSE06 didn't hold a further hole at the defect.", "At the charge -2, r²SCAN+rVV10 didn't hold a further electron at the defect."], "host_values": {"lattice_constants_Å": {"HSE06": [3.159], "r²SCAN+rVV10": [3.17], "rev-vdW-DF2": [3.173]}, "bonds_in_HSE06_Å": {"W–S": [2.4]}, "band_gap_eV": {"HSE06": 2.36, "screened hybrid": 2.93, "r²SCAN+rVV10": 1.97, "rev-vdW-DF2": 1.86, "r²SCAN+rVV10 with spin–orbit coupling": 1.71, "G₀W₀ from r²SCAN, on HSE06's structure": 2.7}, "valence_band_from_the_vacuum_eV": {"HSE06": -6.11, "screened hybrid": -6.43, "r²SCAN+rVV10": -5.95, "rev-vdW-DF2": -5.93, "r²SCAN+rVV10 with spin–orbit coupling": -5.72}, "static_screening_length_in_r²SCAN+rVV10_Å": 37.7, "formation_energy_eV_per_formula_unit": {"HSE06": -2.74, "r²SCAN+rVV10": -2.55, "rev-vdW-DF2": -2.49}}, "formation_energy_when_neutral_eV": {"caution": "Some of these results are doubtful; see the notes after them.", "from hcp Co": {"HSE06": 2.47, "r²SCAN+rVV10": 2.75, "rev-vdW-DF2": 2.66}, "notes_on_the_results": {"caution": ["At the charge 0, r²SCAN+rVV10 has another shape or spin than HSE06, and rev-vdW-DF2 starts from that."]}}, "energy_released_as_the_free_neutral_atom_joins_the_sheet_eV": {"HSE06": 0.77, "r²SCAN+rVV10": 2.15, "rev-vdW-DF2": 2.51}, "charge_with_the_Fermi_level_at_mid_gap": {"HSE06": "+1", "screened hybrid": "+1", "r²SCAN+rVV10": "0", "rev-vdW-DF2": "0"}, "charges_stable_within_the_gap": {"HSE06": [1, 0], "screened hybrid": [1, 0, -1]}, "charge_transition_levels": [{"transition": "(+1/0)", "caution": "Some of these results are doubtful; see the notes after them.", "from_the_vacuum_eV": {"HSE06": -4.5, "screened hybrid": -4.64, "r²SCAN+rVV10": -5.08, "rev-vdW-DF2": -5.62, "r²SCAN+rVV10 with spin–orbit coupling": -5.08}, "above_the_valence_band_eV": {"HSE06": 1.62, "screened hybrid": 1.79, "r²SCAN+rVV10": 0.87, "rev-vdW-DF2": 0.3, "r²SCAN+rVV10 with spin–orbit coupling": 0.65}, "below_the_conduction_band_eV": {"HSE06": 0.75, "screened hybrid": 1.14, "r²SCAN+rVV10": 1.1, "rev-vdW-DF2": 1.56, "r²SCAN+rVV10 with spin–orbit coupling": 1.06}, "notes_on_the_results": {"caution": ["At the charge 0, r²SCAN+rVV10 has another shape or spin than HSE06, and rev-vdW-DF2 starts from that."]}}, {"transition": "(0/-1)", "caution": "Some of these results are doubtful; see the notes after them.", "from_the_vacuum_eV": {"HSE06": -3.46, "screened hybrid": -4.12, "r²SCAN+rVV10": -4.15, "rev-vdW-DF2": -4.56, "r²SCAN+rVV10 with spin–orbit coupling": -4.14}, "above_the_valence_band_eV": {"HSE06": 2.66, "screened hybrid": 2.31, "r²SCAN+rVV10": 1.81, "rev-vdW-DF2": 1.37, "r²SCAN+rVV10 with spin–orbit coupling": 1.58}, "below_the_conduction_band_eV": {"HSE06": -0.3, "screened hybrid": 0.62, "r²SCAN+rVV10": 0.17, "rev-vdW-DF2": 0.49, "r²SCAN+rVV10 with spin–orbit coupling": 0.13}, "notes_on_the_results": {"caution": ["At the charge 0, r²SCAN+rVV10 has another shape or spin than HSE06, and rev-vdW-DF2 starts from that."]}}], "agreement_of_the_methods": "HSE06, r²SCAN+rVV10 and rev-vdW-DF2 agree on the sign of the formation energy from the elements, and span 0.28 eV, or 10% of the largest. HSE06, screened hybrid, r²SCAN+rVV10 and rev-vdW-DF2 disagree on its charge at mid-gap. From the vacuum, the 4 functionals' (+1/0) levels span 1.12 eV, or 47% of HSE06's gap. From the vacuum, the 4 functionals' (0/-1) levels span 1.10 eV, or 47% of HSE06's gap.", "states": [{"charge": 1, "method": "HSE06", "net_spin_μB": 2, "structure": "One Co lies 1.29 Å beyond the sheet's outer plane of atoms, in line with a site of W along the normal, with 3 S at 2.28 Å and 1 W at 2.84 Å.", "largest_moments_μB": ["Co 1.89", "W 0.05"], "Bader_charges_e": ["Co +0.69"], "one_electron_levels_in_the_gap_eV": {"HSE06": ["2.13: up, empty, 36% on W, 33% on S, 31% on Co", "2.28: down, empty, 69% on W, 23% on S, 8% on Co", "2.34: down, empty, 52% on W, 32% on S, 16% on Co"], "r²SCAN+rVV10 with spin–orbit coupling": ["1.23: empty", "1.28: empty", "1.45: empty", "1.62: empty"]}, "charge_correction_eV": 0.9, "nearest_atoms": ["Co 0.00 0.00 2.88", "S 1.63 -0.94 1.60", "S 0.00 1.89 1.60", "S -1.63 -0.94 1.60", "W 0.00 0.00 0.04"]}, {"charge": 0, "method": "HSE06", "net_spin_μB": 3, "structure": "One Co lies 1.40 Å beyond the sheet's outer plane of atoms, in line with a site of W along the normal, with 3 S at 2.31 Å and 1 W at 2.95 Å.", "largest_moments_μB": ["Co 2.26", "W 0.20"], "Bader_charges_e": ["Co +0.45"], "one_electron_levels_in_the_gap_eV": {"HSE06": ["1.92: up, filled, 35% on W, 32% on Co, 32% on S", "0.29: down, filled, 53% on Co, 24% on W, 22% on S"], "r²SCAN+rVV10 with spin–orbit coupling": ["0.04 (×2): filled", "0.48: filled", "0.76: filled", "1.42: empty"]}, "nearest_atoms": ["Co 0.00 0.00 2.98", "S 0.00 1.86 1.61", "S 1.61 -0.93 1.61", "S -1.61 -0.93 1.61", "W 0.00 0.00 0.03"], "next_states_found": [{"higher_by_eV": {"HSE06": 0.04}, "net_spin_μB": 1, "structure": "One Co lies 1.02 Å beyond the sheet's outer plane of atoms, in line with a site of W along the normal, with 3 S at 2.10, 2.12 and 2.21 Å and 1 W at 2.58 Å."}]}, {"charge": -1, "method": "HSE06", "net_spin_μB": 0, "structure": "One Co lies 0.89 Å beyond the sheet's outer plane of atoms, in line with a site of W along the normal, with 3 S at 2.04 Å and 1 W at 2.48 Å.", "Bader_charges_e": ["Co +0.23"], "one_electron_levels_in_the_gap_eV": {"HSE06": ["0.27 (×2): filled, 56% on Co, 23% on S, 21% on W", "0.83: filled, 44% on Co, 30% on S, 26% on W", "0.99 (×2): filled, 53% on Co, 25% on W, 22% on S"], "r²SCAN+rVV10 with spin–orbit coupling": ["0.37 (×2): filled", "0.42 (×2): filled", "0.63 (×2): filled", "0.82 (×4): filled"]}, "charge_correction_eV": 0.78, "nearest_atoms": ["Co 0.00 0.00 2.46", "S 0.00 1.87 1.63", "S 1.62 -0.93 1.63", "S -1.62 -0.93 1.63", "W 0.00 0.00 -0.02"]}], "lowest_neutral_shapes_of_the_search": [{"method": "r²SCAN+rVV10, roughly, in the small cell", "above_the_lowest_eV": 0.0, "net_spin_μB": 1, "structure": "One Co lies 0.98 Å beyond the sheet's outer plane of atoms, in line with a site of W along the normal, with 3 S at 2.08, 2.10 and 2.16 Å and 1 W at 2.55 Å."}, {"method": "r²SCAN+rVV10, roughly, in the small cell", "above_the_lowest_eV": 0.39, "net_spin_μB": 3, "structure": "One Co lies 1.25 Å beyond the sheet's outer plane of atoms, in line with a site of W along the normal, with 3 S at 2.24 Å and 1 W at 2.80 Å."}, {"method": "r²SCAN+rVV10, roughly, in the small cell", "above_the_lowest_eV": 0.53, "net_spin_μB": 1, "structure": "One Co lies 0.63 Å beyond the sheet's outer plane of atoms, in a hollow, with 3 S at 2.04 and 2.07 (×2) Å and 3 W at 2.81 (×2) and 2.89 Å."}, {"method": "r²SCAN+rVV10, roughly, in the small cell", "above_the_lowest_eV": 0.81, "net_spin_μB": 3, "structure": "One Co lies 1.59 Å beyond the sheet's outer plane of atoms, in a hollow, with 3 S at 2.33 and 2.42 (×2) Å."}], "run_times": ["r²SCAN+rVV10 single point in our DFT code (48 atoms): 13 s on 4 vCPUs (AMD EPYC).", "r²SCAN+rVV10 rough relaxations of the search, up to eight in turn, in our DFT code, 17 runs (49 atoms): 138 to 3,978 s each on 4 vCPUs (AMD EPYC).", "relaxations with a learned potential, and not DFT (49 atoms): 7 s on one shared H100.", "relaxations with the learned potential PET-MAD, and not DFT (49 atoms): 110 s on 16 vCPUs (AMD EPYC).", "r²SCAN+rVV10 single point in our DFT code, 5 runs (108 to 109 atoms): 25 to 139 s each on 16 vCPUs (AMD EPYC).", "r²SCAN+rVV10 relaxation in our DFT code, 9 runs (109 atoms): 66 to 302 s each on 16 vCPUs (AMD EPYC).", "HSE06 single point in our DFT code (108 atoms): 15 s on one H200.", "HSE06 relaxation in our DFT code, 8 runs (109 atoms): 14 to 34 s each on one H200.", "HSE06 search for a lower electronic state in our DFT code, 3 runs (109 atoms): 40 to 58 s each on one H200.", "r²SCAN+rVV10 search for a lower electronic state in our DFT code, 3 runs (109 atoms): 314 to 352 s each on 16 vCPUs (AMD EPYC).", "screened hybrid single point in our DFT code (108 atoms): 26 s on one H100.", "screened hybrid single point with a search for a lower electronic state in our DFT code, 3 runs (109 atoms): 47 to 121 s each on one H200.", "rev-vdW-DF2 single point in our DFT code (108 atoms): 19 s on 16 vCPUs (AMD EPYC).", "rev-vdW-DF2 relaxation with a search for a lower electronic state in our DFT code, 3 runs (109 atoms): 178 to 227 s each on 16 vCPUs (AMD EPYC).", "r²SCAN+rVV10 spin–orbit single point in our DFT code (108 atoms): 12 s on one H200.", "r²SCAN+rVV10 spin–orbit single point with a search for a lower electronic state in our DFT code, 3 runs (109 atoms): 22 to 37 s each on one H200.", "HSE06 search for a lower electronic state in our DFT code (109 atoms): 2,783 s on 16 vCPUs (Intel Xeon)."]}